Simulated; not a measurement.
{"step": "Ti(CH3)Cl2* → TiCl2* + CH3*", "face": "Al₃Ti(110)", "about": "Part of a network of reactions for the thermal atomic layer deposition of Al3Ti on itself. The slab was cut from the crystal at rev-vdW-DF2's lattice (a = 3.833, c = 8.610 Å), and is 8.1 Å thick, with its lowest 57% of atoms held and Al outermost. In rev-vdW-DF2 it had the lowest surface energy of 23 endings of 9 low-index faces that aren't polar, each in its smallest cell, at chemical potentials midway between those of the film's equilibria with its two neighbouring solids. In rev-vdW-DF2's tests of this slab with Cl, CO and an adatom, a finer k-mesh than the energies' moved an energy of adsorption by up to 0.03 eV (1.9%), a wider cell (where the site was the same) by 0.007 eV (0.5%), and more held layers by 0.07 eV (4.5%), where the percentages are of those energies' mean size.", "method": "Plane-wave PAW DFT in our DFT code. rev-vdW-DF2 made the structures and vibrations, from starts that learned potentials proposed, and r²SCAN+rVV10, optB88-vdW and RPBE are single points on those structures. optB88-vdW is close kin to rev-vdW-DF2, so their agreement shows little, and RPBE has no dispersion, so it binds large fragments too weakly. A star marks what is adsorbed. Each fragment is alone in its cell on a clean face, where a film that grows is crowded and rough. Energies are electronic, with no zero-point energy unless they say so. The slab is Al66Ti18, with its lowest 48 atoms held, in a cell of 1.40 nm² by 25 Å, with a dipole correction. Its k-mesh is 2×2 shifted for structures and 3×3 shifted for energies, which are extrapolated from a Gaussian smearing of 0.2 eV. Each energy had a search for lower electronic states. rev-vdW-DF2's also tested for a magnet, and the other methods have spin only where it found one. Wavenumbers are with the slab held still, so by the reduced mass the stretch of a bond to one of its atoms is too low, by up to about half where that atom is much the lighter. Reactants and products are each at their lowest found, and apart, from runs that aren't among those timed here. Atoms count as bonded within 1.22 times the sum of their covalent radii plus 0.1 Å, and hollows of different stacking aren't told apart.", "search": "The learned potential PET-MAD began 18 scans and 40 guesses with the bonds half made, and refined the lowest, which it also tried at 24 other places. Another learned potential climbed from 32 copies of the lowest tops. DFT tried 2 of the lowest paths, and a lower one may exist. Moves between sites and conformers are taken to be faster than the step. One calculator jumped between all these structures, which is the likely cause of any warning on its trajectory's energy.", "known_errors": ["Against 15 barriers of small molecules on Ru, Rh, Ir and NiAl, derived from measurements (three are those of functionals that match molecular beams, one of them RPBE), the mean absolute error was 0.41 eV (46% of the mean size) in rev-vdW-DF2, 0.50 (55%) in r²SCAN+rVV10, 0.35 (39%) in optB88-vdW and 0.16 (18%) in RPBE. On average rev-vdW-DF2 put the 7 from the gas 0.56 eV (77%) too low, the 5 splittings on the surface 0.29 eV (31%) too low and the 3 recombinations 0.28 eV (22%) too high. In rev-vdW-DF2, 29 differences between them of over 0.2 eV (0.87 on average) were 58% off, and 86% had the right sign. So rev-vdW-DF2 missed our pass mark (0.2 eV and 25%, with differences under 50% off and 85% right in sign). RPBE met it. Trends between faces are barely tested. No measured case had a halogen, a precursor or a large ligand, or was on Mo or a silicide.", "In all 26 whole reactions that were checked against tabulated enthalpies (of metal halides, carbonyls and RuO₄), all four methods put the way from the gaseous precursor to the film too far uphill, by a mean 1.6 to 1.9 eV a molecule (47% to 57% of the mean size). Their spread doesn't show this error, and how it's shared among the steps is unknown.", "A random 162 steps were searched again on PET-MAD alone, about three times as hard and from another seed. In rev-vdW-DF2 its top was over 0.1 eV lower (about 14% of a typical barrier) in 24, and that much higher in 11. Only 10 of the lower ones were converged saddles that lead to the products, and those were at most 0.5 eV lower.", "As a test of the program alone, VASP made r²SCAN+rVV10 single points on the same structures for 1099 steps of smaller fragments without spin. Its barriers differed from our DFT code's by a mean 0.004 eV (0.6% of their mean size), and by at most 0.03."], "outcome": "The top is a saddle that was converged on DFT's forces, with a negative curvature along its mode. DFT relaxations from its two sides gave the structures before and after it. Those could stop at 0.05 eV/Å, so either may be a shelf and no true minimum.", "top_above_the_reactants_eV": {"rev-vdW-DF2": 0.53, "r²SCAN+rVV10": 0.56, "optB88-vdW": 0.52, "RPBE": 0.44, "range": "0.12 eV, 23% of their mean size (0.04 eV without RPBE)"}, "reaction_energy_eV": {"rev-vdW-DF2": 0.28, "r²SCAN+rVV10": 0.35, "optB88-vdW": 0.24, "RPBE": 0.08, "range": "0.27 eV, 114% of their mean size (0.11 eV without RPBE)", "signs": "agree"}, "rates": {"about": "By transition-state theory, at kT/h over the highest in free energy of the top and the two sides, with no tunnelling, diffusion or count of equivalent paths. Where two fragments meet, a constant is per site, and is to be multiplied by both coverages. The adsorbate's atoms vibrate harmonically on a rigid slab, with imaginary modes and those under 50 cm⁻¹ raised to that, which understates the entropy of what is loosely bound.", "°C": [200, 300, 400], "forward": {"rev-vdW-DF2_zero_point_change_to_the_top_eV": -0.04, "rev-vdW-DF2_prefactor_over_the_top_at_300_°C_per_s": "2.7e+13", "log10_rate_constant_per_s": {"rev-vdW-DF2": [8.1, 9.1, 9.8], "r²SCAN+rVV10": [7.8, 8.8, 9.6], "optB88-vdW": [8.2, 9.1, 9.8], "RPBE": [9.1, 9.9, 10.5], "range": [1.3, 1.1, 0.9], "range_without_RPBE": [0.4, 0.3, 0.2]}}, "backward": {"rev-vdW-DF2_zero_point_change_to_the_top_eV": -0.02, "rev-vdW-DF2_prefactor_over_the_top_at_300_°C_per_s": "7.0e+11", "log10_rate_constant_per_s": {"rev-vdW-DF2": [9.3, 9.8, 10.1], "r²SCAN+rVV10": [9.8, 10.2, 10.4], "optB88-vdW": [9.0, 9.5, 9.9], "RPBE": [8.2, 8.8, 9.3], "range": [1.6, 1.4, 1.1], "range_without_RPBE": [0.8, 0.7, 0.5]}}}, "in_rev-vdW-DF2": {"apart": {"Ti(CH3)Cl2*": "Ti to 4 Al and 1 Ti; C to 1 Al; Cl to 1 Al (×2)", "TiCl2*": "Ti to 4 Al and 1 Ti; Cl to 1 Al (×2)", "CH3*": "C to 1 Al"}, "along_the_path": {"before": {"eV_against_the_top_on_the_structures_mesh": -0.46, "parting_Ti1–C2_Å": 2.3, "bonded": "Ti to 4 Al and 1 Ti; C to 1 Al; Cl to 1 Al (×2)"}, "top": {"eV_against_the_top_on_the_structures_mesh": 0.0, "parting_Ti1–C2_Å": 3.67, "bonded": "Ti to 4 Al and 1 Ti; C to 2 Al; Cl to 1 Al (×2)"}, "after": {"eV_against_the_top_on_the_structures_mesh": -0.28, "parting_Ti1–C2_Å": 4.72, "bonded": "Ti to 4 Al and 1 Ti; C to 1 Al; Cl to 1 Al (×2)"}}, "at_the_top": {"bonds_to_the_slab_Å": {"Ti1–Ti(s)": [2.62], "Ti1–Al(s)": [2.71, 2.89, 2.91, 3.0], "C2–Al(s)": [2.1, 2.49], "Cl6–Al(s)": [2.52], "Cl7–Al(s)": [2.52]}, "own_bonds_Å": {"C2–H3": 1.11, "C2–H4": 1.1, "C2–H5": 1.11, "Ti1–Cl6": 2.33, "Ti1–Cl7": 2.35}, "bader_charge_e": -1.27, "bader_charges_e": {"Ti1": 0.99, "C2": -0.79, "H3": 0.03, "H4": 0.03, "H5": -0.05, "Cl6": -0.73, "Cl7": -0.74}, "work_function_eV": {"clean": 4.3, "with_it": 4.32}, "d_band_centre_of_the_bonded_atoms_when_clean_eV": 1.23, "moment_of_the_cell_μB": 0.63, "largest_move_of_a_slab_atom_Å": 0.13, "wavenumbers_cm-1": "31i 52 64 83 106 117 128 138 155 166 305 363 381 521 604 1189 1360 1381 2814 2920 3013", "structure_Å": "Ti1 0.00 0.00 1.32; C2 2.71 -2.41 1.89; H3 2.09 -3.19 2.37; H4 2.66 -1.48 2.48; H5 3.74 -2.81 2.03; Cl6 1.63 1.24 2.43; Cl7 -1.31 -1.59 2.45; Ti(s) 0.22 -0.16 -1.29; Al(s) 1.59 2.04 0.04; Al(s) -1.18 -2.34 0.05; Al(s) -1.19 2.08 0.06; Al(s) 1.60 -2.24 0.11; Al(s) 4.28 -2.29 -0.04"}}, "doubts": ["Some of these results are doubtful; see the notes after them."], "notes_on_the_results": {"doubts": ["Ti(CH3)Cl2* has a moment in r²SCAN+rVV10 that differs from rev-vdW-DF2's by over 2 μB, so that energy may include the slab's own magnetism."]}, "run_times": ["a search for a fragment's poses with the learned potential PET-MAD (91 atoms): 384 s on 16 vCPUs (AMD EPYC).", "a search for a step's saddles with the learned potential PET-MAD (91 atoms): 885 s on 16 vCPUs (AMD EPYC).", "rev-vdW-DF2 search for a saddle and its ends in our DFT code, with the learned potential PET-MAD choosing the steps (91 atoms): 1,184 s on 16 vCPUs (AMD EPYC).", "rev-vdW-DF2 relaxation of a slab in our DFT code (84 atoms): 22 s on 16 vCPUs (AMD EPYC).", "rev-vdW-DF2 single point on a slab in our DFT code, with a search for lower electronic states, 3 runs (84 to 91 atoms): 16 to 228 s each on 16 vCPUs (AMD EPYC).", "r²SCAN+rVV10 single point on a slab in our DFT code, with a search for lower electronic states, 2 runs (84 to 91 atoms): 87 to 878 s each on 16 vCPUs (AMD EPYC).", "optB88-vdW single point on a slab in our DFT code, with a search for lower electronic states, 2 runs (84 to 91 atoms): 23 to 1,162 s each on 16 vCPUs (AMD EPYC, Intel Xeon).", "RPBE single point on a slab in our DFT code, with a search for lower electronic states, 2 runs (84 to 91 atoms): 21 to 398 s each on 16 vCPUs (AMD EPYC, Intel Xeon).", "searches for saddles and their ends with a learned potential, and not DFT (91 atoms): 23 s on one shared H100.", "rev-vdW-DF2 force constants of an adsorbate by finite differences in our DFT code, 2 runs (91 atoms): 397 to 1,285 s each on 16 vCPUs (AMD EPYC, Intel Xeon)."]}